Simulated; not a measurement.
{"material": "amorphous Mg₀.₆Y₀.₄O₁.₂ on 4H-SiC", "family": "amorphous insulators on GaN and silicon carbide", "design": {"channel": "4H-SiC", "host": "Mg", "guest": "Y", "share": 0.4, "nitrogen": 0}, "what": "one cell of amorphous Mg₀.₆Y₀.₄O₁.₂", "formula": "Mg30Y20O60", "method": "Quenched from the melt with the learned potential PET-MAD, which also gave the vibrations, and relaxed with its cell in r²SCAN (our DFT code). The gap with vibrations is from one snapshot, so its difference from the gap at rest is noisy. A gap is at Γ. It passes over one filled level for every 20 anions, and up to as many empty ones that are spread over fewer than ten atoms. The optical permittivity is from r²SCAN in VASP.", "check_against_measurements": {"summary": "Barriers for holes were compared with 18 photoemission values from three groups, mostly of simple oxides on GaN. A change of insulator within one group's values was 0.63 eV off, against 1.03 eV for predicting no change, but among the metal oxides alone it was hardly better than predicting no change. Barriers for electrons failed the same check (1.6 eV off, no better than no change), and oxynitrides, the interface's own dipole and the other properties are unchecked.", "properties": {"barrier for holes": {"bar": "missed, with an error in a change of 0.63 eV, where 0.5 was allowed and predicting no change gives 1.03", "least_change_taken_as_resolved": "0.65 eV"}}, "failed": {"barrier for electrons": "an error in a change of 1.63 eV, against a bar of 0.50 and 1.60 for predicting no change"}}, "known_limit": "Against 12 measured cases on GaN and SiC, ten of this method's conduction edges were within about 0.8 eV, as often high as low. MgO's was about 3 eV too low, and that of an oxide of Al and Ti 1.5 eV too high. So a change in the barrier for electrons between insulators was no better than predicting none.", "caveats": ["By our own rule, a cell is partly crystallised if its cations' strongest Bragg peak is over half a perfect crystal's. Glassy ones have 0.15 to 0.4 of it, and some lie between.", "The hybrid's gaps of these glasses can miss those of real films by about 2 eV either way. Silica's is 9.9 eV against a measured 8.9 (Afanas'ev and Stesmans, 2000), and MgO's barriers on GaN are 2.3 eV for holes and 0.1 for electrons, against a measured 1.2 and 2.8 (Supardan and colleagues, 2019)."], "quench_ps": 13.8, "partly_crystallised": false, "density_g_cm3": 4.02, "optical_permittivity_zz": 3.375, "gap_ev": {"r2scan": 3.954, "hse06": 4.894, "dielectric_dependent_pbe0": 6.055, "dielectric_dependent_pbe0_with_vibrations": 5.722}, "cations": {"Mg": {"anions_around": 4.5, "median_bond_angstrom": 2.016}, "Y": {"anions_around": 6.05, "median_bond_angstrom": 2.286}}, "largest_force_left_ev_angstrom": 0.035, "structure_from_learned_potential": {"lattice_angstrom": [[11.26, 0.0, 0.0], [0.0, 11.26, 0.0], [0.0, 0.0, 11.26]], "sites_fractional": [["O", 0.3012, 0.8685, 0.9715], ["O", 0.5076, 0.8395, 0.1838], ["O", 0.1519, 0.4505, 0.1501], ["Y", 0.8107, 0.4453, 0.362], ["O", 0.2979, 0.7651, 0.4788], ["Mg", 0.9089, 0.6821, 0.4055], ["O", 0.7692, 0.4587, 0.7462], ["O", 0.3369, 0.7939, 0.7189], ["O", 0.6804, 0.321, 0.282], ["Y", 0.5207, 0.4154, 0.9071], ["O", 0.0301, 0.8484, 0.7525], ["Mg", 0.8434, 0.6311, 0.1224], ["O", 0.4454, 0.2082, 0.4768], ["Y", 0.9344, 0.8361, 0.9268], ["Mg", 0.5787, 0.0783, 0.5343], ["Y", 0.837, 0.4167, 0.9293], ["Mg", 0.2885, 0.3233, 0.3913], ["Mg", 0.6911, 0.4196, 0.1383], ["Mg", 0.0429, 0.5862, 0.8362], ["Mg", 0.3242, 0.5146, 0.2248], ["Mg", 0.1835, 0.4174, 0.7064], ["O", 0.8677, 0.4585, 0.1464], ["O", 0.4798, 0.085, 0.1517], ["Mg", 0.9015, 0.4744, 0.629], ["O", 0.3807, 0.0844, 0.8782], ["O", 0.6639, 0.5385, 0.0011], ["O", 0.8588, 0.2364, 0.803], ["O", 0.7402, 0.7215, 0.7567], ["O", 0.553, 0.2999, 0.7551], ["O", 0.782, 0.7846, 0.0537], ["O", 0.1316, 0.1138, 0.8392], ["Mg", 0.2805, 0.2165, 0.831], ["Y", 0.0896, 0.0972, 0.2454], ["O", 0.4876, 0.5541, 0.7787], ["O", 0.5476, 0.7706, 0.9338], ["O", 0.1999, 0.1391, 0.0981], ["Mg", 0.5347, 0.3293, 0.3749], ["Y", 0.6623, 0.9034, 0.7647], ["Mg", 0.0015, 0.3495, 0.1532], ["Y", 0.3451, 0.8142, 0.2994], ["Y", 0.4763, 0.9489, 0.0097], ["O", 0.465, 0.9495, 0.4235], ["O", 0.7715, 0.6044, 0.489], ["O", 0.904, 0.6179, 0.9382], ["O", 0.493, 0.9817, 0.6705], ["Mg", 0.1847, 0.0129, 0.9773], ["O", 0.3992, 0.3495, 0.2586], ["Mg", 0.2169, 0.4691, 0.9875], ["Y", 0.2994, 0.0606, 0.4695], ["O", 0.247, 0.4893, 0.393], ["O", 0.3405, 0.3373, 0.9499], ["O", 0.4461, 0.6351, 0.3055], ["O", 0.1844, 0.6378, 0.9259], ["Mg", 0.4499, 0.3216, 0.6197], ["Mg", 0.3376, 0.9621, 0.7599], ["O", 0.9666, 0.0838, 0.5889], ["Y", 0.598, 0.9918, 0.2739], ["Mg", 0.8406, 0.8803, 0.1914], ["Mg", 0.1137, 0.52, 0.5033], ["O", 0.8377, 0.9845, 0.8578], ["O", 0.5369, 0.7088, 0.5528], ["O", 0.0893, 0.4115, 0.8595], ["Mg", 0.8916, 0.7643, 0.6606], ["Y", 0.7717, 0.1307, 0.9811], ["O", 0.2092, 0.9591, 0.3222], ["Y", 0.6391, 0.5768, 0.6579], ["O", 0.9367, 0.2534, 0.0246], ["O", 0.2296, 0.5713, 0.6304], ["O", 0.757, 0.0488, 0.1593], ["Mg", 0.7281, 0.2921, 0.6893], ["Mg", 0.4322, 0.8437, 0.5739], ["O", 0.9491, 0.7161, 0.2365], ["O", 0.6889, 0.5788, 0.2401], ["Mg", 0.7176, 0.6818, 0.9199], ["O", 0.792, 0.9055, 0.6242], ["O", 0.5235, 0.4463, 0.5166], ["Y", 0.3787, 0.5855, 0.5033], ["Mg", 0.0737, 0.8336, 0.3072], ["Mg", 0.0793, 0.0146, 0.7051], ["Y", 0.3648, 0.2275, 0.1107], ["Mg", 0.0208, 0.242, 0.8736], ["Mg", 0.5365, 0.1285, 0.7862], ["Mg", 0.0779, 0.5828, 0.241], ["O", 0.0555, 0.389, 0.5972], ["O", 0.9897, 0.5275, 0.3848], ["O", 0.6149, 0.0339, 0.9072], ["Y", 0.3728, 0.6868, 0.8683], ["Mg", 0.7844, 0.1792, 0.2775], ["O", 0.7069, 0.0877, 0.4088], ["O", 0.9591, 0.9676, 0.2899], ["Mg", 0.1808, 0.7659, 0.0492], ["O", 0.6789, 0.1217, 0.6704], ["O", 0.8232, 0.3432, 0.5295], ["O", 0.0641, 0.9005, 0.0458], ["O", 0.9944, 0.6197, 0.6659], ["Mg", 0.8404, 0.08, 0.7105], ["Y", 0.9963, 0.2474, 0.4947], ["O", 0.9468, 0.2483, 0.2978], ["O", 0.2259, 0.9797, 0.6237], ["O", 0.2938, 0.2931, 0.6784], ["Y", 0.1608, 0.7644, 0.6244], ["O", 0.7385, 0.8462, 0.337], ["O", 0.395, 0.5599, 0.0509], ["Y", 0.5465, 0.6606, 0.1147], ["Y", 0.6301, 0.6974, 0.3835], ["Y", 0.8565, 0.9612, 0.4587], ["O", 0.1742, 0.1968, 0.3992], ["O", 0.6753, 0.3085, 0.9983], ["O", 0.1953, 0.7161, 0.2182], ["O", 0.0016, 0.8031, 0.4833]]}, "structure_after_r2scan": {"lattice_angstrom": [[11.193, -0.23, 0.064], [-0.23, 11.408, -0.025], [0.064, -0.025, 11.221]], "sites_fractional": [["O", 0.2983, 0.876, 0.9538], ["O", 0.5017, 0.8404, 0.1784], ["O", 0.1524, 0.4555, 0.1528], ["Y", 0.812, 0.4469, 0.3633], ["O", 0.2957, 0.758, 0.4787], ["Mg", 0.9179, 0.6789, 0.4111], ["O", 0.7673, 0.4596, 0.7503], ["O", 0.3374, 0.7882, 0.7166], ["O", 0.6836, 0.3183, 0.2822], ["Y", 0.5222, 0.4166, 0.9024], ["O", 0.0295, 0.8507, 0.754], ["Mg", 0.8386, 0.631, 0.1242], ["O", 0.4453, 0.2075, 0.4774], ["Y", 0.9305, 0.841, 0.9253], ["Mg", 0.5804, 0.0756, 0.5347], ["Y", 0.8399, 0.4159, 0.9317], ["Mg", 0.2958, 0.3151, 0.3971], ["Mg", 0.6872, 0.4196, 0.14], ["Mg", 0.0438, 0.5895, 0.8387], ["Mg", 0.3256, 0.5042, 0.2285], ["Mg", 0.1817, 0.4181, 0.7085], ["O", 0.87, 0.4608, 0.1486], ["O", 0.481, 0.0829, 0.1518], ["Mg", 0.9052, 0.473, 0.6344], ["O", 0.3789, 0.0896, 0.8787], ["O", 0.662, 0.5374, 0.0024], ["O", 0.8576, 0.2398, 0.8042], ["O", 0.7433, 0.7218, 0.7579], ["O", 0.5514, 0.2973, 0.7536], ["O", 0.7769, 0.7808, 0.0554], ["O", 0.1274, 0.1191, 0.8386], ["Mg", 0.283, 0.2172, 0.8256], ["Y", 0.0933, 0.0994, 0.2484], ["O", 0.4874, 0.5509, 0.7724], ["O", 0.5461, 0.7725, 0.9289], ["O", 0.2056, 0.1378, 0.0996], ["Mg", 0.5364, 0.3278, 0.3735], ["Y", 0.6584, 0.8976, 0.7699], ["Mg", 0.0008, 0.3513, 0.1564], ["Y", 0.3423, 0.811, 0.3009], ["Y", 0.4737, 0.9483, 0.0103], ["O", 0.4636, 0.9504, 0.4264], ["O", 0.7731, 0.6054, 0.487], ["O", 0.904, 0.6195, 0.9411], ["O", 0.4946, 0.9768, 0.6757], ["Mg", 0.1846, 0.0191, 0.9736], ["O", 0.4021, 0.3433, 0.2554], ["Mg", 0.2205, 0.4719, 0.9902], ["Y", 0.2978, 0.0565, 0.4719], ["O", 0.2578, 0.4773, 0.399], ["O", 0.3386, 0.3389, 0.9471], ["O", 0.4449, 0.6366, 0.3044], ["O", 0.1876, 0.6384, 0.927], ["Mg", 0.4519, 0.3224, 0.6183], ["Mg", 0.3366, 0.9527, 0.7691], ["O", 0.9667, 0.0847, 0.5899], ["Y", 0.5967, 0.9905, 0.2734], ["Mg", 0.8362, 0.8812, 0.1911], ["Mg", 0.1206, 0.5131, 0.4981], ["O", 0.8363, 0.9875, 0.8605], ["O", 0.5409, 0.7102, 0.5551], ["O", 0.0827, 0.4162, 0.8612], ["Mg", 0.8925, 0.7687, 0.658], ["Y", 0.7684, 0.1334, 0.9818], ["O", 0.2106, 0.9588, 0.3222], ["Y", 0.6448, 0.5771, 0.655], ["O", 0.9348, 0.2555, 0.0275], ["O", 0.2271, 0.5711, 0.6334], ["O", 0.7576, 0.049, 0.1579], ["Mg", 0.7279, 0.293, 0.6899], ["Mg", 0.4337, 0.8422, 0.5736], ["O", 0.9436, 0.7163, 0.2399], ["O", 0.6861, 0.5751, 0.2396], ["Mg", 0.7242, 0.6741, 0.9184], ["O", 0.7884, 0.906, 0.6262], ["O", 0.5262, 0.4481, 0.5125], ["Y", 0.3809, 0.5847, 0.5104], ["Mg", 0.0707, 0.8381, 0.2999], ["Mg", 0.0787, 0.0153, 0.7042], ["Y", 0.3749, 0.2243, 0.1025], ["Mg", 0.0201, 0.2446, 0.8757], ["Mg", 0.5371, 0.1262, 0.7841], ["Mg", 0.0721, 0.5887, 0.2299], ["O", 0.0545, 0.3893, 0.5977], ["O", 0.9966, 0.5311, 0.3832], ["O", 0.6123, 0.0344, 0.906], ["Y", 0.3759, 0.6823, 0.8623], ["Mg", 0.786, 0.1798, 0.2766], ["O", 0.7102, 0.0861, 0.4086], ["O", 0.959, 0.9679, 0.2885], ["Mg", 0.1805, 0.7726, 0.0411], ["O", 0.68, 0.1253, 0.6682], ["O", 0.8228, 0.3473, 0.5302], ["O", 0.0644, 0.9015, 0.0434], ["O", 0.9921, 0.6237, 0.6684], ["Mg", 0.8379, 0.0827, 0.712], ["Y", 0.9935, 0.247, 0.4957], ["O", 0.9506, 0.2484, 0.299], ["O", 0.2279, 0.9749, 0.6298], ["O", 0.2919, 0.2989, 0.6757], ["Y", 0.1591, 0.7618, 0.626], ["O", 0.7297, 0.8496, 0.3344], ["O", 0.3955, 0.5579, 0.0486], ["Y", 0.5464, 0.6627, 0.1134], ["Y", 0.6318, 0.6929, 0.3833], ["Y", 0.8542, 0.96, 0.4589], ["O", 0.1741, 0.1919, 0.4063], ["O", 0.6716, 0.3091, 0.9993], ["O", 0.1891, 0.7253, 0.2112], ["O", 0.9977, 0.8084, 0.4878]]}, "run_times": ["r²SCAN and HSE06 on the channel's crystal in our DFT code (8 atoms): 8 s on 16 vCPUs (Intel Xeon).", "melt, quench and vibrations of the glass with PET-MAD, 6 runs (110 atoms): 3,032 to 3,095 s each on 4 vCPUs (AMD EPYC).", "r²SCAN relaxation of the glass in our DFT code, 6 runs (110 atoms): 83 to 278 s each on 16 vCPUs (AMD EPYC, Intel Xeon).", "levels of the glass in our DFT code, once with HSE06 and twice with dielectric-dependent PBE0, 6 runs (110 atoms): 227 to 669 s each on 16 vCPUs (AMD EPYC, Intel Xeon).", "melt and quench of the insulator on the channel with PET-MAD, 10 runs (290 atoms): 727 to 2,215 s each on 16 vCPUs (AMD EPYC, Intel Xeon).", "r²SCAN relaxation of the stack in our DFT code, 10 runs (386 atoms): 258 to 1,148 s each on 16 vCPUs (AMD EPYC, Intel Xeon)."]}